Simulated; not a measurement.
{"formula": "MgBeS2", "space_group": "I-42d", "property": "Raman spectrum", "method": {"name": "harmonic modes at Γ, from force constants, Born charges and Raman tensors by perturbation theory in r²SCAN, with Placzek's formula for a powder's areas at 532 nm and 300 K, off resonance", "program": "The DFT code, with our own scripts for the modes, their symmetries and their areas", "known_error": "In our tests on 40 insulators, half of 110 measured Raman lines were met within 1.4%, and nine in ten within 7%; the line of largest area was the one that is measured strongest in 8 of 10 crystals (whose spectra we took from memory), and no efficiency was set against a measured one."}, "notes": ["Strongest means of largest area. Widths aren't calculated, and a narrow line may stand taller.", "Only a few kinds of bond are examined in naming a mode's motion, so it may also stretch others.", "Stability away from Γ wasn't calculated.", "The remaining notes are on the crystal's structure and ground state.", "The gap in r²SCAN is typically 20 to 30% too narrow, by our tests."], "structure": {"cell": {"a": 5.361, "c": 10.105}, "sites": [["Mg", "4a", 0, 0, 0], ["Be", "4b", 0, 0, 0.5], ["S", "8d", 0.2986, 0.25, 0.125]], "relaxed_in": "r²SCAN", "starting_structure": "a calculated one from the Alexandria database"}, "values": {"lines_allowed_by_symmetry": 13, "strongest_line_cm-1": 301, "strongest_line_percent_of_area": 53, "strongest_line_efficiency_1e-9_per_cm_per_sr": 71, "total_efficiency_1e-9_per_cm_per_sr": 130, "lines": [{"frequency_cm-1": 156, "symmetry": "E", "area_percent_of_strongest": 2, "kinetic_energy_and_motion": "S 58%, Mg 40%"}, {"frequency_cm-1": 201, "symmetry": "B2", "area_percent_of_strongest": 6, "kinetic_energy_and_motion": "S 45%, Mg 43%"}, {"frequency_cm-1": 203, "symmetry": "B1", "area_percent_of_strongest": "<1", "kinetic_energy_and_motion": "Mg 60%, S 35%"}, {"frequency_cm-1": 240, "symmetry": "E", "area_percent_of_strongest": 3, "kinetic_energy_and_motion": "S 72%, Mg 16%"}, {"frequency_cm-1": 301, "symmetry": "A1", "area_percent_of_strongest": 100, "kinetic_energy_and_motion": "S 100%"}, {"frequency_cm-1": 348, "symmetry": "B2", "area_percent_of_strongest": 18, "kinetic_energy_and_motion": "S 67%, Mg 32%"}, {"frequency_cm-1": 352, "symmetry": "E", "area_percent_of_strongest": 16, "kinetic_energy_and_motion": "Mg 59%, S 40%"}, {"frequency_cm-1": 355, "symmetry": "E", "area_percent_of_strongest": 2, "kinetic_energy_and_motion": "Mg 58%, S 42%"}, {"frequency_cm-1": 367, "symmetry": "B1", "area_percent_of_strongest": 2, "kinetic_energy_and_motion": "S 64%, Mg 36%"}, {"frequency_cm-1": 465, "symmetry": "E", "area_percent_of_strongest": 5, "kinetic_energy_and_motion": "Be 86%; stretches Be–S"}, {"frequency_cm-1": 477, "symmetry": "B2", "area_percent_of_strongest": 5, "kinetic_energy_and_motion": "Be 77%, S 22%; stretches Be–S"}, {"frequency_cm-1": 520, "symmetry": "E", "area_percent_of_strongest": 26, "kinetic_energy_and_motion": "Be 90%; stretches Be–S"}, {"frequency_cm-1": 538, "symmetry": "B1", "area_percent_of_strongest": "<1", "kinetic_energy_and_motion": "Be 94%; stretches Be–S"}], "optical_modes_by_where_symmetry_allows_them": {"Raman": "A1 + 3B1", "Raman and infrared": "3B2 + 6E", "neither Raman nor infrared": "2A2"}, "mean_electronic_permittivity": 4.36}, "ground_state": {"method": "r²SCAN", "program": "dft", "energy_above_hull_meV_per_atom": 63, "magnetic_order": "none"}, "notes_on_the_results": {"notes": ["In the vibration at 301 cm⁻¹, with the largest move of an atom taken as 0.1 Å, the first-order changes of length include +0.05 Å for Be–S (2.13 Å long) and −0.07 Å for Mg–S (2.44 Å long).", "Polar modes are given at their transverse frequencies, with only the Raman area that is scattered within about 15 cm⁻¹ of those. Their longitudinal and oblique waves scatter at other frequencies, up to 590 cm⁻¹, and are left out of the lines, the total and the shares."]}, "run_times": {"this_property": ["r²SCAN DFPT Γ-point phonons, permittivity and Born charges with their ground state (8 atoms, 75 k-points, further k-points of its own for the field's response): 24 s on 4 vCPUs (AMD EPYC).", "r²SCAN DFPT Raman tensors and χ⁽²⁾ with their ground state (8 atoms, 3×3×3 k-mesh, 5×5×5 k-mesh for the density and further k-points of its own for the field's response): 19 s on 16 vCPUs (AMD EPYC).", "Together these used 6.7 vCPU-minutes."]}}